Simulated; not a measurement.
{"series": "Knocking the modifier's own atom off bare cubic TaN(100), along the normal (8 in the cell, or 10.4 per nm²)", "what_changes": "the modifier, and with it the site", "about": "These values are gathered from the members' own records, and the series may have further members that aren't given here. A pair of members is compared in the methods that have both. The methods disagree on it if two put it in opposite orders, each by more than any stated margin, and it's otherwise too close to tell if one is within that margin. Signs are counted likewise. A percentage is null where the mean size is within the margin. Agreement between methods doesn't show that they're right.", "quantities": [{"quantity": "the least kick that takes it off, in eV", "methods_and_checks": ["Molecular dynamics in r²SCAN in VASP, on few k-points, with each threshold found to within 3%. Where surfaces are compared, each has one site, chosen for its few bonds to the host, and beside a foreign atom if any is. It needn't be the easiest site. A group's atoms all get the same velocity, and the threshold for a recoil of just one of them could be quite different. A sample was searched again in other functionals. Three thresholds in r²SCAN were checked against electron-beam damage. A threshold's largest part is the energy to free an atom, which was checked by 24 elements' cohesive energies, without zero-point or spin–orbit terms. In r²SCAN those are a mean of 0.36 eV (6%) off, and the differences between elements 0.51 eV (25%), of which 94% have the right sign. The three thresholds meet the marks that were set beforehand, and those differences miss theirs, of 20%. Neither check has a surface of this sort, so it's unchecked."], "members": [{"member": "added Cl: Cl from atom 70, with 1 bond to Ta", "note": "Its own record lists doubts.", "r²SCAN": 5.11}, {"member": "added F: F from atom 64, with 1 bond to Ta", "note": "Its own record lists doubts.", "r²SCAN": 5.96}, {"member": "added O: O from atom 68, with 2 bonds to Ta", "r²SCAN": 9.36}]}, {"quantity": "the frozen removal energy, in eV", "methods_and_checks": ["In VASP, on few k-points. The energy to take the kicked atoms far away with every atom frozen, theirs and the slab's, as single points on the r²SCAN structure. The slab and the free atoms are each neutral, and each the lowest that a few starting spins led to. The other methods start from r²SCAN's electronic states, and only rVV10 has long-range dispersion. Nothing relaxes, so it's more than a desorption energy. It can't be measured."], "members": [{"member": "added Cl: Cl from atom 70, with 1 bond to Ta", "note": "Its own record lists doubts.", "r²SCAN": 4.75, "r²SCAN+rVV10": 4.92, "PBEsol": 4.92, "RPBE": 4.33}, {"member": "added F: F from atom 64, with 1 bond to Ta", "note": "Its own record lists doubts.", "r²SCAN": 5.9, "r²SCAN+rVV10": 6.01, "PBEsol": 6.12, "RPBE": 5.52}, {"member": "added O: O from atom 68, with 2 bonds to Ta", "r²SCAN": 8.77, "r²SCAN+rVV10": 8.86, "PBEsol": 9.17, "RPBE": 8.25}], "agreement": {"margin": 0.1, "all methods": {"on_each_member's_sign": {"agree": 3, "disagree": 0}, "on_each_pair's_order": {"agree": 3, "disagree": 0}}, "r²SCAN+rVV10 against r²SCAN": {"on_each_member's_sign": {"agree": 3, "disagree": 0}, "on_each_pair's_order": {"agree": 3, "disagree": 0}, "mean_difference": 0.123, "mean_absolute_difference_as_percent_of_the_mean_size": 1.9, "mean_absolute_difference_in_changes_between_members_as_percent_of_their_mean_size": 2.0}, "PBEsol against r²SCAN": {"on_each_member's_sign": {"agree": 3, "disagree": 0}, "on_each_pair's_order": {"agree": 3, "disagree": 0}, "mean_difference": 0.263, "mean_absolute_difference_as_percent_of_the_mean_size": 4.1, "mean_absolute_difference_in_changes_between_members_as_percent_of_their_mean_size": 5.7}, "RPBE against r²SCAN": {"on_each_member's_sign": {"agree": 3, "disagree": 0}, "on_each_pair's_order": {"agree": 3, "disagree": 0}, "mean_difference": -0.44, "mean_absolute_difference_as_percent_of_the_mean_size": 6.8, "mean_absolute_difference_in_changes_between_members_as_percent_of_their_mean_size": 3.5}}}]}